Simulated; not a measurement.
{"formula": "CoRu4Ir", "space_group": "Amm2", "property": "altermagnetism and spin splitting", "method": {"name": "r²SCAN", "program": "dft", "known_error": "Its classing of a given order agreed with a second analysis for all 137 antiferromagnets in our tests, so it is as sure as the calculated order and structure."}, "notes": ["The values leave out spin–orbit coupling.", "The remaining notes are on the crystal's structure and ground state.", "r²SCAN puts the magnetic metals Cr, Fe and Co too low in energy beside many of their compounds, so one that has been made can seem unstable, most of all where that element is among its competing phases.", "r²SCAN can give a metal moments that are too large, or that the real one lacks, and can choose the wrong order."], "structure": {"cell": {"a": 4.233, "b": 2.699, "c": 13.893}, "sites": [["Co", "2a", 0, 0, 0], ["Ru", "2a", 0, 0, 0.3354], ["Ru", "2a", 0, 0, 0.6641], ["Ru", "2b", 0.5, 0, 0.1074], ["Ru", "2b", 0.5, 0, 0.4485], ["Ir", "2b", 0.5, 0, 0.7786]], "relaxed_in": "r²SCAN", "starting_structure": "a calculated one from the Alexandria database"}, "values": {"is_altermagnet": false, "largest_spin_moment_within_a_sphere_μB": 1.73}, "ground_state": {"method": "r²SCAN", "program": "dft", "energy_above_hull_meV_per_atom": 87, "magnetic_order": "antiferromagnetic"}, "notes_on_the_results": {"notes": ["In the calculated order, spins are parallel out to 2.70 Å, and opposed in all of the Co–Co pairs at 4.23 Å and in all at 5.02 Å. The real crystal's pattern can be another.", "It isn't an altermagnet, since a translation takes one spin's atoms to the other's, which makes the two spins' bands the same at every k-point. None of the orders that were searched is one."]}}